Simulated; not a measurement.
{"formula": "Sr2Pd5Sb3", "space_group": "Ibam", "property": "Bader charges", "method": {"name": "r²SCAN, with Bader's analysis of the density", "program": "our DFT code", "known_error": "In our tests on over 100 crystals, our DFT code's and VASP's mean charges of an element differed by 0.01 e in the median, and by about 0.3 e at most, in perchlorates, where our DFT code's match a calculation with all the electrons."}, "notes": ["Sites are numbered by element in the order of the structure's list, and are given only where an element's atoms differ by 0.05 e or more.", "A Bader charge is not an oxidation state: in a salt it's usually smaller, and in an alloy it also counts how the atoms share the space.", "Our own script averages the atoms' charges, and gives any maximum of the density on a bond between two like atoms of a non-metal or metalloid to those atoms.", "Electrons between the atoms, as in an electride, count as an atom's unless the density has a maximum there.", "The values leave out spin–orbit coupling."], "values": {"mean_charges_e": {"Sr": 1.44, "Pd": -0.59, "Sb": 0.02}, "charges_of_unlike_sites_e": {"Pd1": -0.59, "Pd2": -0.5, "Pd3": -0.68, "Sb1": 0.14, "Sb2": -0.05}, "mean_basin_volumes_Å3": {"Sr": 19.1, "Pd": 22.4, "Sb": 24.9}}, "structure": {"cell": {"a": 10.931, "b": 12.308, "c": 6.682}, "sites": [["Sr", "8j", 0.2336, 0.1284, 0], ["Pd", "4a", 0, 0, 0.25], ["Pd", "8g", 0, 0.2605, 0.25], ["Pd", "8j", 0.1452, 0.3904, 0], ["Sb", "4b", 0.5, 0, 0.25], ["Sb", "8j", 0.1183, 0.8661, 0]], "relaxed_in": "r²SCAN", "starting_structure": "a calculated one from the Alexandria database"}, "ground_state": {"method": "r²SCAN", "program": "our DFT code", "energy_above_hull_meV_per_atom": 42, "magnetic_order": "none"}, "run_times": {"this_property": ["Our DFT code, r²SCAN single point with Bader charges (20 atoms, 256 k-points): 29 s on 16 vCPUs (AMD EPYC)."]}}